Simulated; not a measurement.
{"formula": "Cs4Rb2ZnFeO5", "space_group": "Cm", "property": "relaxed structure and formation energy", "method": {"name": "r²SCAN+U (U = 2.5 eV on Fe)", "program": "dft", "known_error": "On oxides and halides with a U in our tests, it missed measured formation enthalpies by 0.03 eV per atom and volumes by 1% on average. Its competing phases and elements may have used any of our builds. Put on one zero, their energies agreed within 0.13 meV per atom in nine of ten, but about one magnetic run in fifty ended in another state."}, "notes": ["The hull is built from a list of measured and predicted phases of these elements, in the same method. Most of those were relaxed by a learned potential and then loosely by DFT, which in a few left the potential's cell as it was.", "The energies of the metals with a U, and of O₂, F₂ and Cl₂, each have a shift that is fitted to measured formation enthalpies.", "A label such as Cs1 counts that element's sites, in the structure's order.", "Our list of phases has no other structure of this formula, so none was compared.", "Its gap is called direct or indirect in the zone of the magnetic cell, which is twice as large as the crystal's primitive cell and folds its bands.", "In our tests on oxides, the gap in r²SCAN with a U missed measured ones by 0.5 eV on average, and was about as often too wide as too narrow.", "r²SCAN+U can choose the wrong magnetic order, or give one to a crystal that really has none."], "caution": "Some of these results are doubtful; see the notes after them.", "structure": {"cell": {"a": 7.246, "b": 12.239, "c": 7.141, "beta": 93.13}, "sites": [["Cs", "2a", 0, 0, 0], ["Cs", "2a", 0.324, 0, 0.6289], ["Cs", "4b", 0.1533, 0.259, 0.3116], ["Rb", "4b", 0.1618, 0.2791, 0.8137], ["Zn", "2a", 0.4649, 0, 0.1185], ["Fe", "2a", 0.853, 0, 0.5078], ["O", "2a", 0.6618, 0, 0.3125], ["O", "4b", 0.3703, 0.1336, 0.0277], ["O", "4b", 0.4508, 0.3684, 0.6017]], "relaxed_in": "r²SCAN+U (U = 2.5 eV on Fe)", "before_relaxation": {"source": "a calculated one from the Open Quantum Materials Database", "space_group": "Cm", "cell": {"a": 7.235, "b": 12.184, "c": 7.118, "beta": 92.84}, "sites": [["Cs", "2a", 0, 0, 0], ["Cs", "2a", 0.3238, 0, 0.6266], ["Cs", "4b", 0.1534, 0.2575, 0.3123], ["Rb", "4b", 0.1625, 0.2817, 0.8161], ["Zn", "2a", 0.4692, 0, 0.1159], ["Fe", "2a", 0.8589, 0, 0.503], ["O", "2a", 0.6869, 0, 0.2892], ["O", "4b", 0.3677, 0.1358, 0.0305], ["O", "4b", 0.4536, 0.368, 0.6043]]}}, "values": {"formation_energy_eV_per_atom": -1.438, "energy_above_hull_meV_per_atom": 4, "band_gap_eV": 1.97, "gap_is_direct": false, "least_direct_gap_eV": 2.01, "density_g_per_cm3": 4.75, "volume_Å3_per_atom": 24.32, "magnetic_order": "antiferromagnetic", "kind_of_order_is_decided_in_this_method": true, "net_moment_μB_per_formula_unit": 0.0, "dimensions_of_bonding": 3, "is_polar": true, "nearest_neighbours_Å": {"Fe–O": 1.87, "Zn–O": 1.88, "Rb–O": 2.75, "Cs–O": 2.95}, "neighbours": {"Cs1 and Cs2": "5 O at 3.14 to 3.42 Å", "Cs3": "5 O at 2.95 to 3.20 Å", "Rb": "4 O at 2.75 to 2.88 Å [RbO₄, with angles of 98 to 136°]", "Zn": "3 O (2 at 1.88 and 1 at 1.93 Å) [ZnO₃ trigonal plane]", "Fe": "3 O (2 at 1.87 and 1 at 1.91 Å) [FeO₃ trigonal plane]", "O1": "1 Fe at 1.91 Å, 1 Zn at 1.93 Å (Fe–O–Zn 179°) and 4 Cs (2 at 2.95, 1 at 3.40 and 1 at 3.42 Å)", "O2": "1 Zn at 1.88 Å, 2 Rb at 2.75 and 2.88 Å and 4 Cs at 3.05 to 3.28 Å", "O3": "1 Fe at 1.87 Å, 2 Rb at 2.76 and 2.87 Å and 4 Cs at 3.03 to 3.27 Å"}, "shortest_distances_of_other_pairs_Å": {"Cs–Zn": 3.43, "Cs–Fe": 3.48, "Cs–Rb": 3.57, "Cs–Cs": 3.63, "Rb–Rb": 3.69, "Rb–Fe": 3.79, "Rb–Zn": 3.8, "Zn–Fe": 3.84}, "lowest_mixture_of_other_formulas": [{"formula": "Cs4Rb2Fe2O5", "space_group": "C2/m", "share_of_atoms": 0.5, "formation_energy_eV_per_atom": -1.448, "structure_is_from": "the Materials Project"}, {"formula": "Cs2Rb4Zn2O5", "space_group": "C2/m", "share_of_atoms": 0.25, "formation_energy_eV_per_atom": -1.436, "structure_is_from": "OQMD"}, {"formula": "Cs4ZnO3", "space_group": "P2_1/c", "share_of_atoms": 0.154, "formation_energy_eV_per_atom": -1.398, "structure_is_from": "the Materials Project"}, {"formula": "Cs2ZnO2", "space_group": "P2_1/c", "share_of_atoms": 0.096, "formation_energy_eV_per_atom": -1.493, "structure_is_from": "the Materials Project"}], "energy_above_that_mixture_meV_per_atom": 4}, "notes_on_the_results": {"notes": ["DFT reaches this structure both by itself and after a learned potential has taken the relaxation's first steps. No distortion of lower symmetry was looked for, except any that an order of spins or orbitals brings, so the crystal may be unstable against one.", "Through its 3 O, Zn shares a corner with 1 Fe. Through its 3 O, Fe shares a corner with 1 Zn. That count leaves out Cs and Rb.", "The formation energy is relative to bcc Cs, bcc Rb, hcp Zn, Fe's fitted energy and O₂'s fitted energy.", "The spins lie 7.1 Å or more apart and hardly couple, so they would be paramagnetic at all but the lowest temperatures.", "Occupations of the d shells' natural orbitals, out of 1 for each spin, with U = 2.5 eV on Fe: Fe, majority 1.00 × 2, 0.99 × 2, 0.95 and minority 0.82, 0.19, 0.17, 0.08, 0.06.", "The electrons with a U may settle in several states, and this is the lowest that a search found in this cell."]}, "run_times": {"relaxation_and_ground_state": ["The learned potential PET-OMat, first guess at the structure, which DFT may not use (13 atoms): 8 s on 4 vCPUs (Intel Xeon).", "r²SCAN+U single point, 10 runs (13 atoms): from 21 s (32 k-points, light settings) to 38 s (48 k-points, spin-polarised, light settings) on 4 vCPUs (Intel Xeon), summing to 5.6 min.", "r²SCAN+U single point, 10 runs (spin-polarised): from 10 s (26 atoms, 24 k-points, light settings) to 31 s (13 atoms, 128 k-points) on 16 vCPUs, summing to 3.5 min.", "r²SCAN+U search for the lowest filling of the orbitals, 3 runs (spin-polarised, light settings): from 22 s (13 atoms, 8 k-points) to 36 s (26 atoms, 4 k-points) on 4 vCPUs (Intel Xeon), summing to 81 s.", "r²SCAN+U relaxation, 2 runs (13 atoms, spin-polarised): 23 s (3×3×3 k-mesh, 5 steps) and 33 s (32 k-points, 6 steps) on 16 vCPUs (Intel Xeon).", "r²SCAN+U single point with band energies, 2 runs (26 atoms, 64 k-points, spin-polarised): 84 s (bands at 29 k-points) and 2.2 min (bands at 76 k-points) on 16 vCPUs (Intel Xeon).", "Together these used 2.6 vCPU-hours."]}}